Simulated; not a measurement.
{"formula": "Nb12ZnAl3", "space_group": "Pmmm", "property": "plasma frequency and Fermi velocity", "method": {"name": "r²SCAN", "program": "The DFT code and BoltzTraP2 26.3.1", "known_error": "In our tests on 28 metals, its plasma frequencies missed the measured ones by 13% in the median and were mostly too high, most of all in the magnets Fe and FeSn, at 1.7 and 2.6 times the measured."}, "notes": ["BoltzTraP2 interpolated the bands from 16575 irreducible k-points. The sums over the Fermi surface are at 300 K, without spin–orbit coupling. The plasma frequency is Drude's, unscreened. All electrons are taken to have one mean free path λ, which isn't calculated. Correlations that make electrons heavier are left out."], "structure": {"cell": {"a": 5.174, "b": 5.183, "c": 10.334}, "sites": [["Nb", "2i", 0.2521, 0, 0], ["Nb", "2j", 0.2464, 0, 0.5], ["Nb", "2r", 0, 0.5, 0.1241], ["Nb", "2r", 0, 0.5, 0.3717], ["Nb", "4v", 0.5, 0.2469, 0.2491], ["Zn", "1f", 0.5, 0.5, 0], ["Al", "1h", 0.5, 0.5, 0.5], ["Al", "2q", 0, 0, 0.2504]], "relaxed_in": "r²SCAN", "starting_structure": "a calculated one from the Alexandria database"}, "values": {"plasma_frequency_eV": 3.49, "rms_fermi_velocity_1e5_m_per_s": 2.53, "resistivity_times_mean_free_path_1e-16_ohm_m2": 11.2, "lowest_plasma_frequency_eV": 3.45, "highest_plasma_frequency_eV": 3.57, "resistivity_times_mean_free_path_along_best_axis_1e-16_ohm_m2": 11.0, "resistivity_times_mean_free_path_along_worst_axis_1e-16_ohm_m2": 11.3}, "ground_state": {"method": "r²SCAN", "program": "dft", "energy_above_hull_meV_per_atom": 46, "magnetic_order": "none"}, "notes_on_the_results": {"notes": ["The plasma frequency is 3.57 eV along c, 3.46 along b and 3.45 along a, with a root mean square of 3.49. On their own k-mesh, these sums have 1.26 states per eV and atom at the Fermi level.", "The resistivity times λ is 11.0 × 10⁻¹⁶ Ω m² along c, 11.3 along a and 11.3 along b, with a harmonic mean of 11.2."]}, "run_times": {"this_property": ["r²SCAN single point with band energies, 35 runs (16 atoms, 180 k-points): from 11 s (bands at 64 k-points) to 84 s (bands at 1,026 k-points) on 16 vCPUs, summing to 30 min.", "BoltzTraP2, band interpolation and Boltzmann transport, 5 runs (16 atoms, 14 bands): from 3 s (64 irreducible k-points) to 29 s (2,347 irreducible k-points) on 4 vCPUs (Intel Xeon), summing to 45 s.", "BoltzTraP2, band interpolation and Boltzmann transport, 2 runs (16 atoms, 14 bands): 2.1 min (6,156 irreducible k-points) and 20 min (16,575 irreducible k-points) on 32 vCPUs (AMD EPYC).", "Together these used 20 vCPU-hours."]}}